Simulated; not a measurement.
{"formula": "Ba3SnBr2", "space_group": "Immm", "property": "band gap", "method": {"name": "HSE06, without phonons or spin–orbit coupling, but for the values that name the coupling", "program": "dft", "known_error": "In our tests HSE06 closed several narrow gaps, of up to 0.3 eV, and an optical one of 0.75 eV. A zero can also be false where the real crystal has a lower symmetry."}, "notes": ["The calculation keeps the crystal's symmetry, so it could miss a gap that needs orbitals or charges to order, or atoms to pair."], "caution": "The crystal's structure or ground state is in some doubt; see the notes after the results.", "structure": {"cell": {"a": 4.999, "b": 6.823, "c": 14.264}, "sites": [["Ba", "2a", 0, 0, 0], ["Ba", "4i", 0, 0, 0.3391], ["Sn", "2d", 0.5, 0, 0.5], ["Br", "4j", 0.5, 0, 0.1671]], "relaxed_in": "r²SCAN+rVV10", "starting_structure": "a calculated one from the Alexandria database"}, "values": {"band_gap_eV": 0.0, "band_gap_with_spin_orbit_eV": 0.0}, "ground_state": {"method": "r²SCAN+rVV10", "program": "dft", "energy_above_hull_meV_per_atom": 35, "band_gap_eV": 0.0, "band_gap_with_spin_orbit_eV": 0.0, "magnetic_order": "none"}, "notes_on_the_results": {"notes": ["The bands touch, cross or nearly do, so any gap is under 0.05 eV.", "The band edges aren't followed once the gap has closed, so how far the bands overlap or have crossed is unknown.", "When HSE06 is made self-consistent with spin–orbit coupling, any gap is still under 0.05 eV.", "The remaining notes are on the crystal's structure and ground state.", "The ground state's bands, in r²SCAN+rVV10, touch or overlap only slightly, and that functional can close a real gap."]}, "run_times": {"this_property": ["HSE06 single point with band energies (6 atoms, 72 k-points, bands at 2 k-points): 12 s on 16 vCPUs (AMD EPYC 9R45).", "HSE06+SOC single point (6 atoms, 72 k-points): 3.1 min on 16 vCPUs (Intel Xeon Platinum 8488C).", "Together these used 52 vCPU-minutes."]}}